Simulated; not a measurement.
{"formula": "VWMo4", "space_group": "Cmmm", "property": "electric field gradients and quadrupole couplings", "method": {"name": "r²SCAN", "program": "dft", "known_error": "In our tests on 74 crystals, 83 quadrupole couplings of various elements lay typically 10% from the measured ones, and within 25% four times in five, though small ones can be far off."}, "notes": ["The gradients are for atoms at rest. Vzz is the tensor's principal value of largest size. A coupling is the size of eQVzz/h, for the isotope's tabulated quadrupole moment Q (Stone, IAEA, INDC(NDS)-0833, 2021). A site's number counts its element's sites in the structure's order.", "Spin–orbit coupling is left out, which can move the gradients at and beside W. In our tests it moved some heavy elements' by next to nothing, and Bi's in Bi₂Se₃ by over half.", "We haven't compared a gradient at W with measurement, so the known error doesn't cover it."], "caution": "Some of these results are doubtful; see the notes after them.", "structure": {"cell": {"a": 4.422, "b": 9.383, "c": 4.418}, "sites": [["V", "2a", 0, 0, 0], ["W", "2c", 0.5, 0, 0.5], ["Mo", "4i", 0, 0.3332, 0], ["Mo", "4j", 0, 0.1659, 0.5]], "relaxed_in": "r²SCAN", "starting_structure": "a calculated one from the Alexandria database"}, "values": {"sites": {"V": {"Vzz_1e21_V_per_m2": -0.36, "asymmetry": 0.38, "Vzz_axis": "along b", "isotope": "51V", "quadrupole_coupling_size_MHz": 0.455, "highest_NQR_line_MHz": 0.096}, "W": {"Vzz_1e21_V_per_m2": -0.9, "asymmetry": 0.71}, "Mo1": {"Vzz_1e21_V_per_m2": -1.06, "asymmetry": 0.56, "isotope": "95Mo", "quadrupole_coupling_size_MHz": 0.565, "highest_NQR_line_MHz": 0.161}, "Mo2": {"Vzz_1e21_V_per_m2": -1.08, "asymmetry": 0.49, "isotope": "95Mo", "quadrupole_coupling_size_MHz": 0.576, "highest_NQR_line_MHz": 0.166}}}, "ground_state": {"method": "r²SCAN", "program": "dft", "energy_above_hull_meV_per_atom": 0, "magnetic_order": "none"}, "notes_on_the_results": {"notes": ["By Löwdin's projections, V's d orbitals hold 3.84 electrons, and dxy + dx²−y² − (dxz + dyz)/2 − dz² is −0.02, with z along the axis of Vzz. These counts move charge from anions to cations, so they compare only between sites with like neighbours, and to about 0.03 electron. A positive imbalance makes Vzz more positive, but uneven p orbitals, which aren't counted, often outweigh it.", "At W, Mo1 and Mo2, a coarser mesh of k-points may change the gradient by up to a quarter, or by 0.04 × 10²¹ V/m² where it is small."]}, "run_times": {"this_property": ["r²SCAN single point with electric field gradients (6 atoms, 4,500 k-points): 16 s on 16 vCPUs (AMD EPYC).", "r²SCAN single point with electric field gradients (6 atoms, 2,000 k-points): 27 s on 4 vCPUs (AMD EPYC).", "r²SCAN single point (6 atoms, 972 k-points): 24 s on 4 vCPUs (AMD EPYC).", "Together these used 7.7 vCPU-minutes."]}}